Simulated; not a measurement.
{"formula": "ScVO2(SeO3)2", "space_group": "P2_1/c", "property": "effective masses", "method": {"name": "r²SCAN without spin–orbit coupling or phonons, as the bare bands' conductivity masses, averaged over each edge's carriers at 300 K", "program": "The DFT code and BoltzTraP2 26.3.1"}, "notes": ["A carrier's mass is the harmonic mean over directions.", "The distance to the next band is the least at one k-point, among the states within 0.1 eV of the edge.", "A density-of-states mass gives the effective density of states at 300 K, and can lie under the conductivity mass where a band isn't parabolic.", "Values are capped at 50 mₑ. A heavier mass is only rough, and the interpolation's noise can make it far too light.", "Coordinates of k are in the reciprocal axes of the conventional cell.", "The remaining notes are on the crystal's structure and ground state.", "A real form can lie above another if it is made at high pressure or temperature. DFT can also misrank two forms, as r²SCAN puts rutile above anatase, and hcp Co above bcc.", "In our tests on thirteen oxides of pentavalent V, the gap in r²SCAN was from 13% narrower than the measured one to 30% wider, and more often wider."], "caution": "Some of these results are doubtful; see the notes after them.", "structure": {"cell": {"a": 6.621, "b": 15.919, "c": 6.683, "beta": 92.87}, "sites": [["Sc", "4e", 0.0584, 0.1983, 0.3555], ["V", "4e", 0.3314, 0.0166, 0.3152], ["Se", "4e", 0.0417, 0.1049, 0.851], ["Se", "4e", 0.4338, 0.684, 0.9731], ["O", "4e", 0.0247, 0.1766, 0.0361], ["O", "4e", 0.07, 0.1818, 0.6776], ["O", "4e", 0.1205, 0.0688, 0.3676], ["O", "4e", 0.2088, 0.5809, 0.6926], ["O", "4e", 0.2511, 0.6836, 0.1374], ["O", "4e", 0.37, 0.2177, 0.3828], ["O", "4e", 0.4242, 0.0618, 0.1301], ["O", "4e", 0.4956, 0.5723, 0.9694]], "relaxed_in": "r²SCAN", "starting_structure": "a measured one from the Crystallography Open Database"}, "values": {"electron_mass_mₑ": 19, "electron_masses_by_direction_mₑ": {"along b": 11, "at 9° from [101]": 19, "at 8° from [10−1]": "over 50"}, "electron_density_of_states_mass_mₑ": 15, "effective_density_of_conduction_states_at_300_K_per_cm3": 1.4e+21, "conduction_bottom_at": "near k = (0.3, 0, 0.22)", "distance_to_the_next_conduction_band_eV": 0.0, "hole_mass_mₑ": 3.0, "hole_masses_by_direction_mₑ": {"along b": 1.9, "at 2° from c": 2.6, "at 2° from the normal to the bc plane": 9.7}, "hole_density_of_states_mass_mₑ": 3.1, "effective_density_of_valence_states_at_300_K_per_cm3": 1.4e+20, "valence_top_at": "zone-boundary point k = (0.5, 0, 0)", "distance_to_the_next_valence_band_eV": 0.0}, "ground_state": {"method": "r²SCAN", "program": "dft", "energy_above_hull_meV_per_atom": 7, "magnetic_order": "none"}, "notes_on_the_results": {"notes": ["The conduction band comes within 0.02 eV of its bottom at the zone-boundary point k = (0.5, 0, 0) too.", "Electrons, whose edge lies at a point near k = (0.3, 0, 0.22): 10.9 mₑ along b, 19.1 at 9° from [101] and 78 at 8° from [10−1], with a harmonic mean of 19.1. Their band comes within 0.02 eV of that edge at the zone-boundary point k = (0.5, 0, 0), where the gap counts as direct. Their density-of-states mass, with all bands and valleys, is 14.6 mₑ. At the edge's own wavevector, the next band lies 0.07 eV higher. Among the states within 0.1 eV of the edge, that vertical distance falls to zero.", "The remaining notes are on the crystal's structure and ground state.", "The crystal lies 7 meV per atom above another structure of this formula, a measured one (COD 4336278) in space group P2_1/c too but with its atoms arranged differently."], "on_the_method": {"known_error": "We have no test on bands as narrow as its electrons' and holes', whose masses depend strongly on the functional, and whose real carriers often hop as small polarons."}}, "run_times": {"this_property": ["r²SCAN single point with band energies, 7 runs (48 atoms, 16 k-points): from 20 s (bands at 2 k-points) to 2.9 min (bands at 255 k-points) on 16 vCPUs (AMD EPYC), summing to 13 min.", "BoltzTraP2, band interpolation and Boltzmann transport (48 atoms, 8 bands, 686 irreducible k-points): 11 s on 4 vCPUs (Intel Xeon).", "Together these used 3.4 vCPU-hours."]}}